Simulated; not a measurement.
{"formula": "KAmSe4", "space_group": "P4/nbm", "property": "lattice thermal conductivity", "of": {"temperature_K": 600}, "method": {"name": "the phonons' Boltzmann equation with three-phonon, four-phonon and isotope scattering but none by electrons or spins, and wave-like tunnelling between branches, on forces from r²SCAN+rVV10", "program": "The DFT code, phono3py 4.13 and FourPhonon 1.3, with our own scripts for the force constants", "known_error": "In our tests near 300 K, some in PBEsol, crystals that were too anharmonic for this method or had imaginary modes came out at 0.3 to 4 times the measured value."}, "notes": ["The crystal is taken as perfectly ordered, and any mixing of its elements on one kind of site, as in a solid solution, would usually lower the conductivity, and greatly if their masses differ widely.", "The forces are those of the ferromagnetic state that was calculated, at 0 K. Heat that the spins carry is left out, and so is their scattering of phonons. That scattering would lower the lattice's part, above all where the spins are disordered. In r²SCAN+rVV10 the crystal has no gap, or one of under 0.1 eV. Heat that electrons carry, which is most of a good metal's, is left out, and so is their scattering of phonons. In our test, InAs, InSb and black phosphorus, whose calculated gaps are under 0.1 eV, came within 13% of their measured conductivities. Cu, TiC and θ-TaN came within 15% of the lattice's part in published calculations that have that scattering, but W was 4 times as high. Al was about 2 to 3.5 times as high as published even without it. TiN, HfN, TaC and NbC, which were checked for their high values, were 4 to 9 times as high as published lattice parts.", "The supercells' electrons are smeared by 0.2 eV, which weakens any anomaly that comes from the Fermi surface.", "Am is taken as one isotope, and the defects that radioactive decay leaves in a real crystal, which lower its conductivity, are left out.", "Wavevectors q are in the reciprocal axes of the conventional cell.", "The vibrations are calculated without spin–orbit coupling, which can shift them with such heavy atoms.", "We haven't tested the vibrations of any compound of Np, Pu, Am or Cm against measurement.", "The remaining notes are on the crystal's structure and ground state.", "Nearly all the compounds of Am from which the hull is built are copies of like elements' compounds, so a missing competing phase is likelier than usual.", "A partly filled 5f shell has several states in r²SCAN, and a calculation can end in one that is up to 0.1 eV per atom above the lowest, with another gap and another ranking of the magnetic orders. In our tests against measurement, r²SCAN bound trivalent americium too weakly, by about 0.8 eV for each Am atom, and tetravalent by 0.4. So it can make americium divalent where it really isn't.", "The ground state's moments on americium are the spins alone, without the orbital moments that spin–orbit coupling brings. In trivalent americium, the usual kind, the orbital moment cancels the spin, so americium may really have no moment.", "r²SCAN puts the filled 5f levels of americium too high and the empty ones too low, which can close a gap, and then makes its magnetic order unreliable.", "r²SCAN+rVV10 can give a metal moments that are too large, or that the real one lacks, and can choose the wrong order."], "caution": "Some of these results are doubtful; see the notes after them.", "structure": {"origin_choice": 2, "cell": {"a": 6.253, "c": 8.326}, "sites": [["K", "2a", 0.25, 0.25, 0], ["Am", "2b", 0.25, 0.25, 0.5], ["Se", "8m", 0.1149, 0.8851, 0.2832]], "relaxed_in": "r²SCAN+rVV10", "starting_structure": "a calculated one, made by putting other elements into a structure from the Materials Project or the Crystallography Open Database, with its cell estimated from like compounds, by learned potentials and a fit to DFT's volumes"}, "values": {"conductivity_W_per_m_K": null}, "ground_state": {"method": "r²SCAN+rVV10", "program": "dft", "energy_above_hull_meV_per_atom": 0, "magnetic_order": "ferromagnetic", "kind_of_order_is_decided_in_this_method": false}, "notes_on_the_results": {"notes": ["The conductivity isn't settled, since in displacements as large as thermal motion's at 600 K the cubic forces are 31.4% of the harmonic ones, and we trust force constants of the lattice at rest only up to 30%. Its phonons' widths are on average 5.1% of their frequencies. The fitted force constants give no imaginary phonon.", "The solution itself came to 0.94 W/(m K), as a mean over directions. That and the figures below may be far off, and count as no values. In our tests, crystals that were too anharmonic mostly came out at 0.4 to 0.9 times their measured conductivities, but CuI at 4 times. The force constants were fitted to the forces in 76 randomly displaced supercells, without the long-range forces of Born charges, which need a gap.", "By direction, the solution came to 1.18 W/(m K) in the plane of a and b, and 0.46 along c.", "The heat capacity is 1.51 MJ/(m³ K). In displacements as large as classical thermal motion's, the cubic forces are 31% of the harmonic ones. The strongest bonds set that figure, which says little of a loosely held atom. Over all the modes, most of which carry little heat, the phonons' widths are on average 5.1% of their frequencies. Four-phonon collisions make 13% of the scattering of those that carry the heat.", "Half of the heat is carried by phonons below 40 cm⁻¹, and nine tenths below 98, in a spectrum that reaches 263 and whose widest gap runs from 156 to 247. Half is carried by free paths of over 8.8 nm, in modes that hold 1.5% of the heat capacity. Half is carried by phonons that are faster than 1.7 km/s, and half by those that live longer than 4.8 ps. These medians follow whichever modes still carry the heat, so more scattering can raise them. Those figures are of the mean over directions. In the worst one, half of the heat is carried by modes that hold 0.21% of the heat capacity, and the carriers' velocities have a median component that way of 1.1 km/s, and their lifetimes a median of 6.6 ps. In the best, those are 1.2%, 1.4 km/s and 4.6 ps.", "By frequency, in steps of 20 cm⁻¹ from zero, the shares of the heat are 21, 28, 28, 6, 7 and 8%, with 2% above 120. By branch, counted from the lowest at each wavevector, the first 6 carry 19, 24, 28, 6, 3 and 1%, and the other 30 together 19%.", "These are the 8 modes with the largest shares of the heat on this mesh of 847 wavevectors, each with its number of equivalent wavevectors, its frequency, speed and lifetime, and their joint share: branch 3 at q = (1/11, 0, 0), ×4, 17 cm⁻¹, 3.4 km/s, 36 ps, 5.1%; branch 1 at q = (1/11, 0, 1/7), ×8, 14 cm⁻¹, 1.8 km/s, 47 ps, 3.5%; branch 3 at q = (1/11, 1/11, 0), ×4, 27 cm⁻¹, 3.8 km/s, 18 ps, 2.8%; branch 2 at q = (1/11, 0, 0), ×4, 13 cm⁻¹, 2.6 km/s, 28 ps, 2.5%; branch 3 at q = (0, 0, 1/7), ×2, 16 cm⁻¹, 2.7 km/s, 34 ps, 2.0%; branch 3 at q = (2/11, 1/11, 1/7), ×16, 41 cm⁻¹, 3.0 km/s, 6.1 ps, 2.0%; branch 3 at q = (2/11, 1/11, 0), ×8, 40 cm⁻¹, 3.4 km/s, 9.0 ps, 1.8%; branch 3 at q = (1/11, 1/11, 1/7), ×8, 29 cm⁻¹, 3.3 km/s, 7.8 ps, 1.8%. The modes nearest Γ also stand for the longer waves that the mesh misses, so their shares, and those of the lowest frequencies, depend on the mesh.", "It would be 15% higher without four-phonon scattering, the same with one isotope of each element, and the same by relaxation times. Tunnelling between modes gives 13% of it, or 0.13 W/(m K), which is left out of the shares of the heat above. Our own correction for the longest sound waves, which phono3py's mesh samples poorly, gives 8% of the conductivity. In grains of 100 nm, whose walls scatter every phonon, it is 0.80 W/(m K), or 85% as much. That includes 0.13 W/(m K) of tunnelling, which was calculated again with the walls' scattering added to the modes' widths. Of the heat in those grains, tunnelling aside, half is carried below 43 cm⁻¹ and nine tenths below 104, and the lowest three branches carry 67%. With tunnelling, the conductivity within such a grain is 1.02 W/(m K) along a, 1.02 along b and 0.37 along c. Tunnelling isn't calculated again for the mean values without four-phonon scattering and with one isotope of each element, but is held at 0.13 W/(m K).", "By the fitted force constants, the lowest optical mode at Γ is 46 cm⁻¹, with 54% of its kinetic energy on Am and 44% on Se; and the lowest mode of the waves that double the cell, at Z, is 23 cm⁻¹, moving the atoms mostly perpendicular to c, with 51% of its kinetic energy on Se and 49% on Am. Under 40 cm⁻¹ the fit can be off by tens of cm⁻¹, and can hide a weak instability. A mode can be low because its atoms are heavy, so these shares needn't show which atom is held most loosely.", "At 600 K its phonons are strongly damped. Heat then also shifts their frequencies, which is left out, and can change the value by a third or more.", "A separate calculation of its harmonic spectrum, by frozen waves, found no imaginary mode at its own wavevectors.", "The remaining notes are on the crystal's structure and ground state.", "The magnetic order is undecided, since the lowest states are too close to rank with confidence.", "Spin–orbit coupling takes the ground state's density of states at the Fermi level from 0.32 to 0.58 per eV per atom. So large a change may come from a sharp peak, and is then unreliable."]}, "run_times": {"this_property": ["Drawing of randomly displaced supercells: 1 s on 4 vCPUs (AMD EPYC).", "r²SCAN+rVV10 single point, 78 runs (spin-polarised): from 3.6 min (36 atoms, 18 k-points) to 60 min (60 atoms, 16 k-points) on 16 vCPUs, summing to 27 h.", "r²SCAN+rVV10 single point, 2 runs (60 atoms, 36 k-points, spin-polarised): 33 to 41 min each on 32 vCPUs (Intel Xeon).", "phono3py and FourPhonon, phonon Boltzmann transport with three-phonon scattering and randomly sampled four-phonon processes, after a fit of force constants to given forces (12 atoms, 847 three-phonon q-points): 2.7 min on 16 vCPUs (Intel Xeon).", "Together these used 478 vCPU-hours."]}}